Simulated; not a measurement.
{"formula": "Ca2GaNbO6", "space_group": "C2/m", "property": "band gap under pressure", "method": {"name": "r²SCAN, from cells of slightly less and more volume with the shape and atoms relaxed, at 0 K", "program": "dft", "known_error": "In our tests of r²SCAN on nine mostly stiff crystals without moments, the gap's dE/d ln V was on average 1.0 eV from the measured one and its dE/dP 7 meV per GPa, though a soft crystal's error per GPa can be many times that."}, "notes": ["The remaining notes are on the crystal's structure and ground state.", "In a wide-gap oxide of Ti, V, Nb, Ta, Mo or W, the gap in r²SCAN is typically 0 to 15% below the measured edge of absorption, by our tests."], "values": {"gap_slope_with_pressure_meV_per_GPa": 25.0, "gap_slope_with_log_volume_eV": -4.57, "least_direct_gap_slope_with_log_volume_eV": -4.57, "hydrostatic_bulk_modulus_GPa": 182}, "structure": {"cell": {"a": 9.423, "b": 5.478, "c": 5.475, "beta": 125.27}, "sites": [["Ca", "4i", 0.2511, 0, 0.7659], ["Ga", "2a", 0, 0, 0], ["Nb", "2d", 0, 0.5, 0.5], ["O", "4i", 0.2507, 0, 0.3411], ["O", "8j", 0.0492, 0.2491, 0.7998]], "relaxed_in": "r²SCAN", "starting_structure": "a calculated one from the Alexandria database"}, "ground_state": {"method": "r²SCAN", "program": "dft", "energy_above_hull_meV_per_atom": 18, "band_gap_eV": 4.01, "magnetic_order": "none"}, "notes_on_the_results": {"notes": ["With 2% less and more volume (steps of 0.02 in ln V), and the shape and atoms relaxed, the pressure changes by +3.81 and −3.49 GPa, which is a bulk modulus of 182 GPa. Each 1% of volume changes a by 0.35%, b by 0.36% and c by 0.25%, and the angles too.", "The r²SCAN gap changes by +90 meV when squeezed and by −93 meV when stretched, so dE/d ln V is −4.57 eV and dE/dP is 25.0 meV per GPa.", "The gap stays direct, so the least direct gap has nearly the same slope."]}, "run_times": {"this_property": ["r²SCAN relaxation in a fixed cell, 7 runs (10 atoms, 7×7×7 k-mesh): from 7 s (1 step) to 24 s (4 steps) on 16 vCPUs (AMD EPYC), summing to 87 s.", "r²SCAN single point with band energies, 3 runs (10 atoms, 72 k-points): from 11 s (bands at 67 k-points) to 12 s (bands at 81 k-points) on 4 vCPUs (AMD EPYC), summing to 35 s.", "Together these used 26 vCPU-minutes."]}}